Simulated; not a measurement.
{"formula": "Cs3BiU2S9", "space_group": "P-3m1", "property": "refractive index and optical absorption", "method": {"name": "r²SCAN with spin–orbit coupling, by independent particles, with the shift that would give HSE06's gap without the coupling, and without excitons, local fields or phonons", "program": "dft", "known_error": "In our tests it missed 15 measured gaps of compounds of Tl, Pb or Bi by 0.4 eV on average, mostly too low, and eight refractive indices were 4% too high."}, "notes": ["Each transition is smeared by 0.1 eV, which limits how well an onset is placed.", "The remaining notes are on the crystal's structure and ground state.", "The ground state's two gaps alone don't show whether spin–orbit coupling has inverted the bands.", "Without spin–orbit coupling, the gap in r²SCAN+rVV10 of a compound of Pb, Bi or Po can be far wider than the real one, as it is in PbTe and Bi₂Te₃.", "With spin–orbit coupling a gap in r²SCAN+rVV10 is usually too narrow, unless the bands are inverted, so it needn't be nearer the real one than the gap without."], "caution": "Some of these results are doubtful; see the notes after them.", "structure": {"cell": {"a": 7.39, "c": 9.107}, "sites": [["Cs", "1a", 0, 0, 0], ["Cs", "2d", "1/3", "2/3", 0.3374], ["Bi", "1b", 0, 0, 0.5], ["U", "2d", "1/3", "2/3", 0.8349], ["S", "3e", 0.5, 0, 0], ["S", "6i", 0.1732, 0.8268, 0.6807]], "relaxed_in": "r²SCAN+rVV10", "starting_structure": "a calculated one from the Alexandria database"}, "values": {"refractive_index_at_long_wavelengths": 3.2, "electronic_permittivity": 10.2, "refractive_index_at_589_nm": 3.18, "refractive_index_at_589_nm_by_polarisation": {"across c": 3.07, "along c": 3.38}, "birefringence_at_long_wavelengths": 0.13, "birefringence_at_589_nm": 0.306, "abbe_number": null, "onset_of_direct_absorption_at_1_per_μm_eV": 0.94, "onset_above_band_gap_eV": 0.01, "onset_of_direct_absorption_at_10_per_μm_eV": 1.17, "direct_absorption_at_589_nm_per_μm": 27, "efficiency_of_an_ideal_solar_cell_0.5_μm_thick_by_direct_absorption_percent": 29.9}, "ground_state": {"method": "r²SCAN+rVV10", "program": "dft", "energy_above_hull_meV_per_atom": 38, "magnetic_order": "none"}, "notes_on_the_results": {"notes": ["Every transition is moved up by 0.51 eV, which without the coupling would make the least direct gap 1.26 eV, as in HSE06. The coupling narrows r²SCAN's least direct gap by 0.31 eV, to 0.44 eV, which the shift makes 0.94 eV. It narrows r²SCAN's band gap by 0.33 eV, and the same change turns the 1.26 eV in HSE06 into 0.93 eV.", "The polarisations' onsets lie close together: their spread, from where one reaches 1 per μm to where all do, is 0.02 eV.", "Up to 8 eV, the mean ε₂, smoothed by 0.1 eV, has 5 peaks, of which the lowest in energy and the most prominent are 7.5 at 1.3 eV, 7.6 at 3.4 eV, 7.4 at 4.2 eV and 5.4 at 5.4 eV.", "Light of 589 nm lies above the direct gap, so the index there is the real part of a complex one, which we haven't tested and which can change fast with the wavelength. The mean index doesn't rise from 656 nm to 486, where it is 3.37 and 2.84, so it has no Abbe number.", "Sunlight (AM1.5G) offers 51.8 mA/cm² above the band gap of 0.93 eV, of which a film 500 nm thick on a mirror, with no reflection at its front, absorbs 50.6. With only the radiative loss of a perfect absorber with that gap, a film's efficiency would be 29.9%. That is as uncertain as the absorption near the edge.", "Without the coupling, by the same functional and shift, absorption would reach 1 per μm at 1.26 eV, which is at its band gap of 1.26 eV; the spread between polarisations would be 0.12 eV; at 589 nm the absorption would be 19 per μm and the index 2.91; a film's efficiency would be 32.9%.", "With an empty 5f shell, the real absorption can begin far under HSE06's gap. UO₃'s begins about 1 eV under it (Wei et al., Chem. Sci. 16, 6744, 2025), and uranyl salts absorb from 2.5 eV (Skrodzki et al., Sci. Rep. 8, 11629, 2018), though our HSE06 gives UO₂F₂ a gap of 5.0 eV. The shift exceeds the unshifted direct gap with the coupling, so the strength of the absorption near the edge is uncertain. r²SCAN misplaces the f levels of uranium, so the transitions from or to them are unreliable.", "HSE06's own gap with the coupling is 0.74 eV, where this spectrum takes 0.93."]}, "run_times": {"this_property": ["r²SCAN single point, 2 runs (15 atoms): 5 s (18 k-points) and 10 s (100 k-points) on 4 vCPUs (AMD EPYC).", "r²SCAN single point with band energies (15 atoms, 72 k-points, bands at 38 k-points): 16 s on 16 vCPUs (Intel Xeon).", "r²SCAN single point with band energies (15 atoms, 72 k-points, bands at 3 k-points): 9 s on 4 vCPUs (AMD EPYC).", "HSE06 single point with band energies (15 atoms, 36 k-points, bands at 3 k-points): 4.6 min on 16 vCPUs (Intel Xeon).", "r²SCAN+SOC single point with band energies (15 atoms, 36 k-points, with a search for the band edges over many further k-points): 18 s on 16 vCPUs (Intel Xeon).", "r²SCAN+SOC ground state and band symmetries (15 atoms, 4×4×4 k-mesh): 1.8 min on 16 vCPUs (Intel Xeon).", "r²SCAN+SOC single point with independent-particle optics (15 atoms, 72 k-points, 1,944-point k-mesh for the optics, 202 empty bands): 41 min on 32 vCPUs (Intel Xeon).", "r²SCAN single point with independent-particle optics (15 atoms, 72 k-points, 1,944-point k-mesh for the optics, 163 bands): 86 s on 16 vCPUs (Intel Xeon).", "r²SCAN single point with independent-particle optics (15 atoms, 100 k-points, 163 bands, k·p interpolation between the k-points): 1.8 min on 4 vCPUs (Intel Xeon).", "Together these used 24 vCPU-hours."]}}